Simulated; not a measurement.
{"formula": "Y3CoRu2", "space_group": "P4/mmm", "property": "altermagnetism and spin splitting", "method": {"name": "r²SCAN", "program": "dft", "known_error": "Its classing of a given order agreed with a second analysis for all 137 antiferromagnets in our tests, so it is as sure as the calculated order and structure."}, "notes": ["The remaining notes are on the crystal's structure and ground state.", "r²SCAN puts the magnetic metals Cr, Fe and Co too low in energy beside many of their compounds, so one that has been made can seem unstable, most of all where that element is among its competing phases.", "r²SCAN can give a metal moments that are too large, or that the real one lacks, and can choose the wrong order."], "structure": {"cell": {"a": 3.396, "c": 10.154}, "sites": [["Y", "1a", 0, 0, 0], ["Y", "2g", 0, 0, 0.3332], ["Co", "1d", 0.5, 0.5, 0.5], ["Ru", "2h", 0.5, 0.5, 0.1693]], "relaxed_in": "r²SCAN", "starting_structure": "a calculated one from the Alexandria database"}, "values": {"is_altermagnet": false, "largest_spin_moment_within_a_sphere_μB": 1.42}, "ground_state": {"method": "r²SCAN", "program": "dft", "energy_above_hull_meV_per_atom": 47, "magnetic_order": "antiferromagnetic"}, "notes_on_the_results": {"notes": ["In the calculated order, spins are parallel out to 9.61 Å, and opposed in all of the Co–Co pairs at 10.15 Å and in none at 10.19 Å. The real crystal's pattern can be another.", "It isn't an altermagnet, since a translation takes one spin's atoms to the other's, which makes the two spins' bands the same at every k-point. None of the orders that were searched is one."]}}